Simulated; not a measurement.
{"formula": "Zr4In2BN", "space_group": "P-3m1", "property": "relaxed structure and formation energy", "method": {"name": "r²SCAN", "program": "dft", "known_error": "On alloys and other crystals with few anions or none in our tests, it missed measured formation enthalpies by 0.05 eV per atom and volumes by 1.5% on average. Its competing phases and elements may have used any of our builds. Put on one zero, their energies agreed within 0.13 meV per atom in nine of ten, but about one magnetic run in fifty ended in another state."}, "notes": ["A learned potential took the relaxation's first steps, and DFT finished it. No distortion of lower symmetry was looked for, except any that an order of spins or orbitals brings, so the crystal may be unstable against one.", "The hull is built from a list of measured and predicted phases of these elements, in the same method. Most of those were relaxed by a learned potential and then loosely by DFT, which in a few left the potential's cell as it was.", "In our tests the cohesive energies of 22 transition metals missed by 0.4 eV per atom on average, and a compound carries its elements' errors in proportion.", "The states at the Fermi level are averaged over about 0.1 eV.", "A label such as Zr1 counts that element's sites, in the structure's order.", "Our list of phases has no other structure of this formula, so none was compared."], "values": {"formation_energy_eV_per_atom": -0.875, "energy_above_hull_meV_per_atom": 70, "cohesive_energy_eV_per_atom": 5.69, "band_gap_eV": 0.0, "states_at_fermi_level_per_eV_per_atom": 0.38, "unenhanced_sommerfeld_coefficient_mJ_per_K2_per_mol_of_atoms": 0.89, "density_g_per_cm3": 6.9, "volume_Å3_per_atom": 18.64, "magnetic_order": "none", "dimensions_of_bonding": 3, "is_polar": false, "nearest_neighbours_Å": {"Zr–N": 2.29, "Zr–B": 2.35, "Zr–In": 3.15}, "neighbours": {"Zr1": "3 B at 2.35 Å, 3 In at 3.20 Å and 9 Zr (3 at 3.26 and 6 at 3.39 Å)", "Zr2": "3 N at 2.29 Å, 9 Zr (3 at 3.08 and 6 at 3.39 Å) and 3 In at 3.15 Å", "In": "6 Zr (3 at 3.15 and 3 at 3.20 Å) and 6 In at 3.39 Å [anticuboctahedron]", "B": "6 Zr at 2.35 Å [BZr₆ octahedron]", "N": "6 Zr at 2.29 Å [NZr₆ octahedron, angles 85 to 95°]"}, "lowest_mixture_of_other_formulas": [{"formula": "Zr3InN", "space_group": "Cmcm", "share_of_atoms": 0.312, "formation_energy_eV_per_atom": -1.06, "structure_is_by_analogy": true}, {"formula": "ZrIn", "space_group": "P4/mmm", "share_of_atoms": 0.25, "formation_energy_eV_per_atom": -0.434, "structure_is_from": "the Materials Project"}, {"formula": "Zr2InN", "space_group": "P6_3/mmc", "share_of_atoms": 0.25, "formation_energy_eV_per_atom": -1.223, "structure_is_from": "the Materials Project"}, {"formula": "ZrB2", "space_group": "P6/mmm", "share_of_atoms": 0.188, "formation_energy_eV_per_atom": -1.063, "structure_is_from": "the Materials Project"}], "energy_above_that_mixture_meV_per_atom": 70}, "structure": {"cell": {"a": 3.392, "c": 14.972}, "sites": [["Zr", "2d", "1/3", "2/3", 0.0869], ["Zr", "2d", "1/3", "2/3", 0.4205], ["In", "2d", "1/3", "2/3", 0.7442], ["B", "1a", 0, 0, 0], ["N", "1b", 0, 0, 0.5]], "relaxed_in": "r²SCAN", "before_relaxation": {"source": "a calculated one from the Open Quantum Materials Database", "space_group": "P-3m1", "cell": {"a": 3.401, "c": 15.001}, "sites": [["Zr", "2d", "1/3", "2/3", 0.0868], ["Zr", "2d", "1/3", "2/3", 0.4202], ["In", "2d", "1/3", "2/3", 0.7448], ["B", "1a", 0, 0, 0], ["N", "1b", 0, 0, 0.5]]}}, "notes_on_the_results": {"notes": ["Through its 3 N, Zr2 shares edges with 3 Zr, and corners with 9 Zr (Zr–N–Zr 95 to 180°). That count leaves out In and B.", "The formation energy is relative to ω-Zr (lower in r²SCAN than its usual form), tetragonal In, α-rhombohedral B and N₂ molecules.", "No lower state came from starting with parallel spins."]}, "run_times": {"relaxation_and_ground_state": ["The learned potential PET-MAD, first guess at the structure, which DFT may not use (8 atoms): 12 s on 4 vCPUs (AMD EPYC).", "r²SCAN single point, 5 runs (8 atoms): from 7 s (324 k-points, light settings) to 16 s (324 k-points, spin-polarised, light settings) on 4 vCPUs, summing to 67 s.", "r²SCAN relaxation (8 atoms, 288 k-points, 5 steps): 15 s on 4 vCPUs (Intel Xeon).", "r²SCAN single point with band energies (8 atoms, 288 k-points, bands at 211 k-points): 9 s on 16 vCPUs (AMD EPYC).", "Together these used 8.7 vCPU-minutes."]}}